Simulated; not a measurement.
{"formula": "Y3RuAg2", "space_group": "P4/mmm", "property": "plasma frequency and Fermi velocity", "method": {"name": "r²SCAN", "program": "The DFT code and BoltzTraP2 26.3.1", "known_error": "In our tests on 28 metals, its plasma frequencies missed the measured ones by 13% in the median and were mostly too high, most of all in the magnets Fe and FeSn, at 1.7 and 2.6 times the measured."}, "notes": ["BoltzTraP2 interpolated the bands from 162 irreducible k-points. The sums over the Fermi surface are at 300 K, without spin–orbit coupling. The plasma frequency is Drude's, unscreened. All electrons are taken to have one mean free path λ, which isn't calculated. Correlations that make electrons heavier are left out."], "values": {"plasma_frequency_eV": 4.46, "rms_fermi_velocity_1e5_m_per_s": 5.22, "resistivity_times_mean_free_path_1e-16_ohm_m2": 13.7, "lowest_plasma_frequency_eV": 4.22, "highest_plasma_frequency_eV": 4.9, "resistivity_times_mean_free_path_along_best_axis_1e-16_ohm_m2": 12.3, "resistivity_times_mean_free_path_along_worst_axis_1e-16_ohm_m2": 14.5}, "structure": {"cell": {"a": 3.495, "c": 10.963}, "sites": [["Y", "1a", 0, 0, 0], ["Y", "2g", 0, 0, 0.3506], ["Ru", "1d", 0.5, 0.5, 0.5], ["Ag", "2h", 0.5, 0.5, 0.1728]], "relaxed_in": "r²SCAN", "starting_structure": "a calculated one from the Alexandria database"}, "ground_state": {"method": "r²SCAN", "program": "dft", "energy_above_hull_meV_per_atom": 10, "magnetic_order": "none"}, "notes_on_the_results": {"notes": ["The plasma frequency is 4.22 eV in the ab plane and 4.90 along c, with a root mean square of 4.46. On their own k-mesh, these sums have 0.62 states per eV and atom at the Fermi level.", "The resistivity times λ is 14.5 × 10⁻¹⁶ Ω m² in the ab plane and 12.3 along c, with a harmonic mean of 13.7."]}, "run_times": {"this_property": ["r²SCAN single point with band energies, 2 runs (6 atoms, 324 k-points): 12 s (bands at 72 k-points) and 13 s (bands at 162 k-points) on 4 vCPUs (AMD EPYC).", "r²SCAN single point with band energies (6 atoms, 324 k-points, bands at 320 k-points): 8 s on 16 vCPUs (AMD EPYC).", "BoltzTraP2, band interpolation and Boltzmann transport, 2 runs (6 atoms, 4 bands): 5 s (72 irreducible k-points) and 5 s (162 irreducible k-points) on 4 vCPUs (AMD EPYC).", "Together these used 4.5 vCPU-minutes."]}}